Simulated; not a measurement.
{"formula": "MnMoO4", "space_group": "C2/m", "property": "relaxed structure and ground state", "method": {"name": "optB86b-vdW", "program": "VASP 6.6.1", "in_general": "The crystal is relaxed with density functional theory in VASP, a plane-wave PAW code, using optB86b-vdW, a nonlocal van der Waals functional, with spin. DFT starts from a learned potential's guess (PET-MAD or PET-OMat) where that lies near the starting structure, and from the starting structure too where the guess goes far. A few collinear magnetic orders are tried wherever a moment survives, and the relaxation keeps the starting symmetry unless such an order lowers it. All this is at 0 K, for perfectly ordered crystals, without zero-point energy, spin–orbit coupling or a Hubbard U. VASP gives the energies, forces and stresses, and our own optimiser moves the atoms and the cell, with the stress corrected for the finite cutoff.", "caveats": ["This functional's exchange is a GGA's, which makes a magnetic insulator's gap far too narrow, or closes it. In our test rev-vdW-DF2 gave NiCl₂ 1.0 eV, where HSE06 gave 4.2."]}, "notes": ["This functional's exchange is a GGA's, which makes a magnetic insulator's gap far too narrow, or closes it. In our test rev-vdW-DF2 gave NiCl₂ 1.0 eV, where HSE06 gave 4.2."], "caution": "Some of these results are doubtful; see the notes after them.", "values": {"volume_Å3_per_atom": 14.01, "density_g_per_cm3": 4.25, "formation_energy_eV_per_atom": -1.949, "band_gap_eV": 1.34, "least_direct_gap_eV": 1.39, "magnetic_order": "antiferromagnetic", "net_spin_moment_μB_per_formula_unit": 0.0, "largest_atomic_spin_moment_μB": 3.91}, "structure": {"cell": {"a": 10.444, "b": 9.441, "c": 7.134, "beta": 107.1}, "sites": [["Mn", "4g", 0, 0.1843, 0], ["Mn", "4i", 0.206, 0, 0.3626], ["Mo", "4h", 0, 0.2488, 0.5], ["Mo", "4i", 0.2686, 0, 0.9047], ["O", "4i", 0.1408, 0, 0.0371], ["O", "4i", 0.1963, 0, 0.6458], ["O", "8j", 0.0427, 0.1522, 0.3054], ["O", "8j", 0.1358, 0.3449, 0.0291], ["O", "8j", 0.1411, 0.3544, 0.6098]], "relaxed_in": "optB86b-vdW", "starting_structure": "a measured one from the Crystallography Open Database", "before_relaxation": {"space_group": "C2/m", "cell": {"a": 10.469, "b": 9.516, "c": 7.143, "beta": 106.28}, "sites": [["Mn", "4g", 0, 0.183, 0], ["Mn", "4i", 0.2047, 0, 0.3613], ["Mo", "4h", 0, 0.2516, 0.5], ["Mo", "4i", 0.2707, 0, 0.905], ["O", "4i", 0.1413, 0, 0.0365], ["O", "4i", 0.2029, 0, 0.6534], ["O", "8j", 0.0416, 0.1545, 0.3096], ["O", "8j", 0.1355, 0.3496, 0.0302], ["O", "8j", 0.1369, 0.3548, 0.6083]]}}, "measured": ["Measured at an unlisted temperature: a = 10.469 Å, b = 9.516 Å, c = 7.143 Å and β = 106.28° (Abrahams and Reddy, Journal of Chemical Physics 43, 2533, 1965; COD 1527061). The relaxed volume is 1.6% smaller. In the measured cell, the relaxed fractional coordinates put every atom within 0.08 Å of its measured place."], "notes_on_the_results": {"notes": ["Relaxed MnMoO₄: space group C2/m, 24 atoms in the primitive cell, 14.01 Å³ per atom, 4.25 g/cm³", "Neighbours: Mn1 and Mn2 have 6 O at 2.04 to 2.24 Å [MnO₆ octahedron, angles 78 to 100°]. Mo1 and Mo2 have 4 O at 1.76 to 1.85 Å [MoO₄ tetrahedron, angles 105 to 120°]. O1 has 1 Mo at 1.85 Å and 3 Mn (1 at 2.22 and 2 at 2.24 Å). O2, O4 and O5 have 1 Mo at 1.76 to 1.78 Å and 1 Mn at 2.04 to 2.07 Å (Mo–O–Mn 153 to 165°). O3 has 1 Mo at 1.82 Å and 2 Mn at 2.11 and 2.17 Å. The shortest Mn–Mn distance is 3.33 Å and Mn–Mo 3.51 Å.", "Formation energy: −1.949 eV per atom, from antiferromagnetic γ-Mn (space group I4/mmm, not its usual form), bcc Mo (space group Im-3m) and O₂ molecules.", "Magnetism: antiferromagnetic, with no net moment. Spins are opposed in half of the Mn1–Mn2 pairs at 3.33 Å and in all of the Mn1–Mn1 pairs at 3.48 Å. The spins form alternating (110) layers, 2.7 to 4.2 Å apart. The moments within atomic spheres, whose radii are about 0.4 of each atom's shortest bond and so grow with it, are Mn1 ±3.91, Mn2 ±3.91, Mo1 ±0.04, Mo2 ±0.04 μB.", "No state is clearly lower than this one, of those found from 14 collinear starts. On the structure relaxed from parallel spins, rougher runs with fewer k-points give the states these energies in meV per Mn, by the share of pairs that are opposed: half of Mn1–Mn2 at 3.34 Å, half of Mn2–Mn2 at 5.10 Å and all at 5.24 Å, −27; half of Mn1–Mn2 at 3.34 Å, all of Mn2–Mn2 at 5.10 Å and none at 5.24 Å, −26; none of Mn1–Mn2 at 3.34 Å, all of Mn2–Mn2 at 5.10 Å and none at 5.24 Å, −26; all of Mn1–Mn2 at 3.34 Å, none of Mn2–Mn2 at 5.10 Å and all at 5.24 Å, −24; this order (half of Mn1–Mn2 at 3.34 Å, all of Mn2–Mn2 at 5.10 Å and all at 5.24 Å), −24; parallel, 0. With each relaxed and with the full k-points, this state lies 25 meV per Mn below parallel spins. The order that is lowest in the list has no final run to set against this one, so the pattern of the opposed spins is in doubt. The list leaves out further states, from −24 up.", "This order shifts atoms by up to 0.01 Å, which is averaged out in the structure above.", "Band gap (optB86b-vdW): 1.34 eV, indirect, from a point near k = (0.33, 0, 0.33) to Γ. The least direct gap is 1.39 eV, at a point near k = (0.28, 0.09, 0.23). Here k is in the reciprocal axes of the conventional cell."], "on_the_method": {"caveats": ["The order that is lowest in the list has no final run to set against this one, so the pattern of the opposed spins is in doubt."]}}, "run_times": {"this_calculation": ["The learned potential PET-OMat, first guess at the structure, which DFT may not use (24 atoms): 8 s on 4 vCPUs (AMD EPYC).", "VASP, optB86b-vdW single point, 24 runs (spin-polarised): from 95 s (24 atoms, 18 k-points, light settings) to 28 min (48 atoms, 36 k-points) on 32 vCPUs, summing to 3.0 h.", "The learned potential PET-OMat, finite-difference Hessian to precondition DFT's relaxation, 4 runs: from 13 s to 16 s (both of those: 24 atoms) on 4 vCPUs (AMD EPYC), summing to 59 s.", "VASP, optB86b-vdW relaxation, 4 runs (spin-polarised): from 7.7 min (24 atoms, 18 k-points, 3 steps) to 35 min (48 atoms, 12 k-points, 3 steps) on 32 vCPUs (AMD EPYC), summing to 65 min.", "VASP, optB86b-vdW single point with band energies (24 atoms, 72 k-points, bands at 222 k-points, spin-polarised): 59 min on 32 vCPUs (Intel Xeon).", "Together these used 163 vCPU-hours."]}}